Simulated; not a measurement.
{"formula": "SnS", "space_group": "Pnma", "property": "orbital make-up of the electronic states", "method": {"name": "r²SCAN+rVV10, with Löwdin's projections of the states", "program": "our DFT code", "known_error": "In our tests on 61 crystals, our DFT code and VASP agreed within 0.05 eV on a centre and 1 point on a share nine times in ten, but another choice of orbitals often changes a share by 10 to 60% of itself, and typically moves a centre by 0.1 eV, or by 0.3 for an early metal's d and 0.7 for a metal's p."}, "notes": ["Our DFT code projects the states on free atoms' orbitals, made orthogonal by Löwdin's method, and our own script averages over energy, so counts and shares are approximate.", "A shell's centre is the mean energy of the middle 80% of its filled states, over all its element's atoms, and its marks are the means around their 10% and 90% points. Its count includes its share of the bonds, so a formally empty shell has one too.", "Energies are from the valence-band top, and states are counted down to −17 eV. A shell may have gaps between its marks, so its centre is a mean and needn't be a level. Weight in a distant band can pull a mark far out, and the centre too.", "The shares of the highest filled and the lowest empty state are means over any states that are degenerate with them. Those within 0.3 eV can differ, since a flatter band nearby can outweigh that state.", "The rest of the states lies in shells that aren't named, such as most elements' outer s, or in no orbital, as between the atoms.", "These states are calculated without spin–orbit coupling, which would split Sn 5p.", "The remaining notes are on the crystal's structure and ground state.", "A crystal with this formula and space group has been made, but this one began from another, predicted structure, and needn't have the same arrangement of atoms."], "caution": "The crystal's structure or ground state is in some doubt; see the notes after the results.", "values": {"filled_shells": {"Sn 5s": {"electrons_per_atom": 1.8, "centre_eV": -5.95, "lower_mark_eV": -9.9, "upper_mark_eV": -1.1}, "Sn 5p": {"electrons_per_atom": 1.8, "centre_eV": null, "lower_mark_eV": null, "upper_mark_eV": -1.4}, "S 3p": {"electrons_per_atom": 4.6, "centre_eV": -3.47, "lower_mark_eV": -6.8, "upper_mark_eV": -1.3}}, "shares_within_0.3_eV_of_the_valence_band_top_percent": {"S 3p": 52, "Sn 5s": 32, "Sn 5p": 13, "the rest": 3}, "shares_within_0.3_eV_of_the_conduction_band_bottom_percent": {"Sn 5p": 62, "S 3p": 12, "Sn 5s": 7, "the rest": 20}, "shares_of_the_highest_filled_state_percent": {"S 3p": 57, "Sn 5s": 35, "Sn 5p": 7, "the rest": 2}, "shares_of_the_lowest_empty_state_percent": {"Sn 5p": 65, "S 3p": 8, "Sn 5s": 6, "the rest": 22}}, "structure": {"cell": {"a": 8.415, "b": 3.935, "c": 5.91}, "sites": [["Sn", "4c", 0.119, 0.25, 0.1781], ["S", "4c", 0.1735, 0.25, 0.618]], "relaxed_in": "r²SCAN+rVV10", "starting_structure": "a calculated one from the Alexandria database"}, "ground_state": {"method": "r²SCAN+rVV10", "program": "our DFT code", "energy_above_hull_meV_per_atom": 11, "magnetic_order": "none"}, "notes_on_the_results": {"notes": ["Part of Sn 5p lies far down, among the s bands, which pull its lower mark down to −13.2 eV, and can pull its centre too, which comes out at −4.71 eV, so neither is given as a value.", "The remaining notes are on the crystal's structure and ground state.", "The crystal lies 11 meV per atom above another structure of this formula, a measured one (COD 8104281) in space group Pnma too but with its atoms arranged differently.", "In r²SCAN+rVV10, a gap as narrow as this crystal's is often half the real one, or less."]}, "run_times": {"this_property": ["Our DFT code, r²SCAN+rVV10 single point with density of states (8 atoms, 160 k-points, 980-point k-mesh for the density of states): 14 s on 16 vCPUs (AMD EPYC)."]}}